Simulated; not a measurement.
{"formula": "MgSe", "space_group": "P6_3mc", "property": "band gap", "method": {"name": "HSE06, without phonons or spin–orbit coupling, but for the values that name the coupling", "program": "dft", "known_error": "In our tests on 150 semiconductors to which it gave 1 to 4 eV, HSE06 missed the measured gap by 0.3 eV on average, and was up to about 1 eV too narrow in ionic ones."}, "notes": ["The change that spin–orbit coupling makes to the gap is from HSE06 made self-consistent with it.", "In our tests on 16 gaps under 4 eV, HSE06 with the coupling was 0.2 eV narrower than measured on average, and it can be 1 eV narrower in an ionic crystal.", "The remaining notes are on the crystal's structure and ground state.", "A real form can lie above another if it is made at high pressure or temperature. DFT can also misrank two forms, as r²SCAN puts rutile above anatase, and hcp Co above bcc."], "structure": {"cell": {"a": 4.208, "c": 6.791}, "sites": [["Mg", "2b", "1/3", "2/3", 0], ["Se", "2b", "1/3", "2/3", 0.3787]], "relaxed_in": "r²SCAN+rVV10", "starting_structure": "a calculated one from the Materials Project"}, "values": {"band_gap_eV": 3.69, "gap_type": "direct", "valence_top_at": "Γ", "conduction_bottom_at": "Γ", "least_direct_gap_eV": 3.69, "band_gap_with_spin_orbit_eV": 3.57, "least_direct_gap_with_spin_orbit_eV": 3.57}, "measured": ["Measured on MgSe (zincblende, F-43m): band gap 4.0 eV.", "Measured on MgSe (zinc blende, F-43m): band gap 4.05 eV (300 K)."], "ground_state": {"method": "r²SCAN+rVV10", "program": "dft", "energy_above_hull_meV_per_atom": 19, "band_gap_eV": 3.33, "magnetic_order": "none"}, "notes_on_the_results": {"notes": ["The remaining notes are on the crystal's structure and ground state.", "The crystal lies 19 meV per atom above another structure of this formula, a measured one (COD 9008673) in space group Fm-3m."]}, "run_times": {"this_property": ["HSE06 single point with band energies (4 atoms, 75 k-points, bands at 1 k-point): 5 s on 16 vCPUs (AMD EPYC).", "r²SCAN+SOC single point with band energies (4 atoms, 75 k-points, with a search for the band edges): 17 s on 16 vCPUs (AMD EPYC).", "HSE06+SOC single point (4 atoms, 75 k-points): 23 s on 16 vCPUs (AMD EPYC).", "r²SCAN single point, 2 runs (4 atoms): 3 s (144 k-points) and 4 s (486 k-points) on 4 vCPUs (AMD EPYC).", "r²SCAN single point with band energies, 2 runs (4 atoms, 144 k-points): 2 s (bands at 3 k-points) and 5 s (bands at 64 k-points) on 4 vCPUs (AMD EPYC).", "Together these used 13 vCPU-minutes."]}}